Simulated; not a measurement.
{"material": "amorphous SiO₂/largely crystalline HfO₂ with an oxide layer of 75% Mo and 25% Ge", "family": "dipole layers between amorphous silica and largely crystalline hafnia", "design": {"dopant": "Ge", "codopant": "Mo", "share": 75}, "added_cations_1e14_per_cm2": {"Ge": 1.81, "Mo": 5.44}, "method": "Learned potentials made this structure. NEP89 quenched the two films, and PET-MAD relaxed them, and then, with every mass set to 25 u, melted the middle of the stack at 5000 K, held it at 3200 K for 4.5 ps, cooled it to 1400 K in 9 ps and then to 100 K, and relaxed it. r²SCAN at 500 eV (PAW, Γ point, dipole correction) then relaxed it for up to 12 steps, towards 0.12 eV/Å. Atoms tagged 0 stayed where the potentials put them, and those tagged 2 moved as one body. The undoped stacks' and crystalline oxides' values were calculated beforehand in the DFT code, with the same PAW files. A threshold shift is the vacuum step of a blank, which is the same stack with a layer of HfO₂, less this stack's.", "check_against_measurements": "This method missed its check: for six elements, differences between mean shifts were 0.32 V off, where 0.25 was allowed and predicting no change gives 0.44. That supports a large change's direction, and not its size. The other quantities are unchecked. No measured shift was compared for Ge. No measured shift was compared for Mo.", "limits": "There is no silicon channel, gate metal or fixed charge, and the layer was put at the interface by hand. The potentials have no explicit long-range electrostatics. PET-MAD's energies favour large dipoles more than r²SCAN's do, so it probably exaggerates differences between layers. The slab's free faces can set its gap. The melt's height is fixed by an assumed volume for each oxide, which the added thickness mostly repeats.", "note": "This is one small glass. Its step scatters from glass to glass by 0.6 to 1.2 V, depending on the layer, so only the mean of many is a prediction. A state's shares are as the DFT code divides it among the atoms, and another division would give other shares.", "zero_of_the_shifts": "The blank only adds HfO₂ to HfO₂, which should shift nothing, yet its vacuum step lies 0.26 ± 0.05 V from that of the stack with no layer, for an unknown cause. So the zero of these shifts is unsure by about that much, and those from the blank were mostly more negative than the measured ones. This layer's mean shift is negative from the blank and positive from the stack with no layer, so the calculation doesn't show which way it moves a threshold.", "threshold_shift_of_all_cells_V": {"mean": -0.179, "standard_error": 0.084, "cells": 123, "mean_from_the_stack_with_no_layer": 0.086}, "r2SCAN": {"vacuum_step_hafnia_less_silica_eV": -1.319, "slab_gap_eV": 2.738, "highest_filled_state_shares": {"O": 0.96, "Si": 0.01, "Hf": 0.01, "Mo": 0.02, "Ge": 0.0}, "lowest_empty_state_shares": {"O": 0.41, "Si": 0.0, "Hf": 0.05, "Mo": 0.5, "Ge": 0.03}, "threshold_shift_V": 0.545, "largest_force_left_eV_per_angstrom": 0.096, "dopants": {"Ge": {"effective_coordination_number": 3.97, "oxygen_bond_angstrom": 1.758, "share_of_its_oxygens_on_Si": 0.29, "share_of_its_oxygens_on_Hf": 0.43}, "Mo": {"effective_coordination_number": 3.73, "oxygen_bond_angstrom": 1.766, "share_of_its_oxygens_on_Si": 0.12, "share_of_its_oxygens_on_Hf": 0.46}}, "Si_O_Si_bridges": 43, "oxygens_on_one_Si": 9, "O_O_bonds": 0}, "structure_from_the_learned_potentials": {"cell_angstrom": [10.5, 10.5, 30.0], "elements": "O O O O O O Si O O O O Si O Si O O O O O O Si Si O O O Si O O Si Si O O Si O O O Si Si O O O Si O Si O Si O O O O O Si Si Si O O Si Si O Si O Si O Si O O O Si O O O Si O O O Hf O O O Hf Hf Hf O O O Hf Hf O O O O O O O O O O O Hf O O Hf O Hf O Hf O O Hf Hf O O Hf O O Hf Hf Hf O O O O O Hf Hf Hf O O O O O O Hf O O O Hf Hf O O Hf Hf O O O O Mo Mo O O O Mo O O Mo O O Mo Ge O O O O O O Mo O O O O O O O Ge", "tags": "100011010110110101000100011010111101001101001011100110001101101100100010121122221211212212122221111112212112212121122112222121111212211211122212111111111111111111111111111111", "positions_angstrom": [[1.37, 3.718, 14.49], [0.661, 9.747, 7.987], [6.392, 0.08, 5.722], [7.056, 6.276, 7.612], [9.186, 1.086, 11.537], [6.642, 4.481, 9.56], [3.548, 4.322, 8.233], [0.834, 10.333, 12.638], [1.014, 5.761, 5.364], [0.998, 6.181, 10.178], [5.284, 7.589, 12.739], [2.032, 4.522, 5.663], [3.374, 6.96, 11.216], [6.51, 9.276, 9.759], [0.21, 8.219, 5.869], [8.603, 2.042, 9.242], [8.786, 9.761, 6.711], [3.486, 5.319, 9.468], [6.623, 9.384, 8.136], [3.448, 2.837, 8.881], [7.683, 5.137, 8.542], [4.324, 8.327, 11.682], [4.848, 4.446, 7.264], [6.923, 8.059, 5.786], [3.56, 4.6, 5.011], [10.161, 6.597, 9.325], [4.924, 4.386, 11.388], [0.083, 6.417, 7.775], [1.625, 10.088, 9.236], [8.781, 2.547, 7.736], [7.351, 8.063, 10.414], [2.533, 4.699, 12.133], [1.718, 7.419, 10.896], [3.297, 9.334, 12.398], [0.452, 0.403, 5.608], [0.758, 2.386, 12.324], [10.4, 6.648, 6.165], [6.131, 1.59, 6.289], [9.838, 8.068, 10.029], [7.412, 7.636, 14.337], [1.228, 3.154, 5.214], [0.184, 2.861, 13.802], [7.602, 1.926, 6.848], [0.953, 1.858, 6.175], [9.1, 6.705, 12.122], [5.069, 4.354, 5.657], [8.84, 5.726, 9.536], [5.01, 8.96, 10.374], [6.955, 2.567, 11.272], [2.431, 1.623, 6.784], [10.278, 2.245, 7.229], [0.297, 1.003, 11.663], [7.937, 1.478, 10.61], [3.51, 1.493, 7.976], [5.62, 2.829, 5.337], [5.017, 1.381, 7.442], [8.728, 7.987, 11.289], [6.505, 4.121, 11.163], [8.871, 6.285, 5.679], [3.608, 5.199, 11.074], [0.92, 0.671, 10.196], [7.275, 6.494, 6.02], [7.192, 4.985, 12.275], [1.809, 9.16, 13.088], [2.263, 4.556, 7.275], [8.531, 4.134, 7.604], [7.01, 0.192, 10.32], [10.399, 9.663, 6.541], [6.222, 5.468, 5.265], [3.064, 0.186, 8.786], [2.001, 8.682, 9.949], [7.186, 9.444, 6.601], [2.109, 6.228, 15.235], [4.05, 10.226, 24.977], [7.468, 0.298, 17.432], [9.421, 7.781, 20.822], [9.286, 2.58, 22.975], [7.546, 7.786, 24.931], [7.552, 10.229, 24.98], [5.797, 3.828, 24.559], [5.837, 2.941, 20.907], [7.548, 1.169, 23.454], [9.569, 6.475, 19.245], [7.558, 1.436, 21.353], [4.047, 2.534, 24.926], [0.314, 0.172, 19.55], [4.052, 6.414, 23.454], [9.299, 0.05, 23.166], [1.21, 7.802, 12.359], [4.046, 4.977, 24.985], [0.526, 6.592, 21.406], [2.292, 2.574, 22.974], [0.552, 4.973, 24.989], [9.294, 7.828, 22.974], [5.801, 0.051, 23.162], [6.004, 2.232, 15.597], [7.363, 4.918, 15.29], [4.075, 6.647, 21.404], [2.471, 2.551, 20.752], [5.546, 6.76, 19.023], [4.06, 3.762, 20.98], [5.801, 9.079, 24.552], [5.795, 2.577, 22.971], [8.528, 5.545, 13.643], [7.547, 4.978, 24.989], [9.182, 2.885, 20.922], [9.443, 3.85, 13.568], [0.542, 2.531, 24.93], [9.296, 3.828, 24.564], [5.66, 7.781, 20.852], [5.8, 5.298, 23.17], [4.022, 1.209, 21.253], [7.549, 6.417, 23.459], [0.373, 3.995, 20.309], [2.315, 0.863, 19.383], [2.302, 9.076, 24.552], [0.553, 6.411, 23.457], [7.555, 0.429, 19.468], [5.807, 1.608, 19.377], [2.308, 7.823, 22.967], [7.541, 2.535, 24.932], [4.056, 7.784, 24.925], [9.3, 5.301, 23.177], [4.281, 0.152, 19.423], [4.048, 1.165, 23.452], [2.313, 7.581, 20.828], [7.533, 7.067, 21.25], [6.125, 9.596, 20.12], [2.086, 6.267, 19.273], [0.557, 7.782, 24.924], [0.829, 8.928, 20.428], [2.3, 5.296, 23.167], [9.3, 9.08, 24.557], [0.557, 1.507, 21.292], [3.461, 3.523, 16.056], [0.55, 10.223, 24.983], [5.911, 0.305, 16.143], [9.403, 0.599, 16.134], [7.545, 3.971, 20.765], [2.297, 0.048, 23.163], [0.548, 1.163, 23.456], [2.298, 3.827, 24.56], [8.943, 9.579, 20.069], [5.801, 7.826, 22.967], [9.782, 9.225, 15.2], [1.863, 8.878, 14.653], [0.883, 7.391, 15.478], [0.514, 5.405, 19.074], [7.459, 7.852, 17.316], [9.238, 1.653, 19.37], [4.428, 5.133, 14.142], [7.126, 3.482, 16.318], [3.728, 8.867, 20.166], [7.638, 0.028, 14.88], [2.878, 2.437, 17.279], [8.65, 9.203, 12.39], [2.654, 3.365, 18.819], [3.155, 4.015, 13.894], [8.426, 9.114, 14.128], [5.124, 9.276, 17.637], [10.246, 1.549, 14.631], [10.414, 10.418, 17.677], [8.636, 2.592, 16.563], [5.192, 6.933, 15.889], [0.388, 4.683, 17.568], [5.806, 7.613, 17.488], [0.762, 7.555, 17.177], [6.511, 3.998, 17.823], [5.193, 9.46, 14.858], [4.154, 1.02, 17.358], [9.928, 6.549, 14.809], [3.851, 2.528, 13.512], [1.377, 1.873, 16.752], [5.652, 7.858, 14.415]]}, "structure_after_r2SCAN": {"cell_angstrom": [10.5, 10.5, 30.0], "elements": "O O O O O O Si O O O O Si O Si O O O O O O Si Si O O O Si O O Si Si O O Si O O O Si Si O O O Si O Si O Si O O O O O Si Si Si O O Si Si O Si O Si O Si O O O Si O O O Si O O O Hf O O O Hf Hf Hf O O O Hf Hf O O O O O O O O O O O Hf O O Hf O Hf O Hf O O Hf Hf O O Hf O O Hf Hf Hf O O O O O Hf Hf Hf O O O O O O Hf O O O Hf Hf O O Hf Hf O O O O Mo Mo O O O Mo O O Mo O O Mo Ge O O O O O O Mo O O O O O O O Ge", "tags": "100011010110110101000100011010111101001101001011100110001101101100100010121122221211212212122221111112212112212121122112222121111212211211122212111111111111111111111111111111", "positions_angstrom": [[1.5, 3.766, 14.479], [0.661, 9.747, 7.987], [6.392, 0.08, 5.722], [7.056, 6.276, 7.612], [9.244, 1.197, 11.573], [6.653, 4.485, 9.565], [3.548, 4.322, 8.233], [0.894, 10.38, 12.624], [1.014, 5.761, 5.364], [1.01, 6.211, 10.189], [5.354, 7.671, 12.688], [2.032, 4.522, 5.663], [3.429, 7.014, 11.179], [6.552, 9.307, 9.755], [0.21, 8.219, 5.869], [8.619, 2.062, 9.247], [8.786, 9.761, 6.711], [3.493, 5.325, 9.468], [6.623, 9.384, 8.136], [3.448, 2.837, 8.881], [7.683, 5.137, 8.542], [4.372, 8.384, 11.64], [4.848, 4.446, 7.264], [6.923, 8.059, 5.786], [3.56, 4.6, 5.011], [10.171, 6.598, 9.323], [4.966, 4.445, 11.389], [0.083, 6.417, 7.775], [1.624, 10.094, 9.227], [8.781, 2.547, 7.736], [7.37, 8.081, 10.417], [2.581, 4.806, 12.166], [1.757, 7.438, 10.896], [3.356, 9.402, 12.348], [0.452, 0.403, 5.608], [0.902, 2.43, 12.265], [10.4, 6.648, 6.165], [6.131, 1.59, 6.289], [9.843, 8.095, 9.947], [7.558, 7.735, 14.22], [1.228, 3.154, 5.214], [0.339, 2.929, 13.736], [7.602, 1.926, 6.848], [0.953, 1.858, 6.175], [9.191, 6.754, 12.059], [5.069, 4.354, 5.657], [8.85, 5.725, 9.532], [5.043, 9.015, 10.332], [6.973, 2.588, 11.283], [2.431, 1.623, 6.784], [10.278, 2.245, 7.229], [0.356, 1.056, 11.649], [7.982, 1.515, 10.63], [3.51, 1.493, 7.976], [5.62, 2.829, 5.337], [5.017, 1.381, 7.442], [8.781, 8.03, 11.232], [6.541, 4.147, 11.173], [8.871, 6.285, 5.679], [3.648, 5.246, 11.075], [0.911, 0.682, 10.171], [7.275, 6.494, 6.02], [7.262, 5.013, 12.268], [1.886, 9.219, 13.059], [2.263, 4.556, 7.275], [8.531, 4.134, 7.604], [7.09, 0.202, 10.333], [10.399, 9.663, 6.541], [6.222, 5.468, 5.265], [3.064, 0.186, 8.786], [2.008, 8.7, 9.947], [7.186, 9.444, 6.601], [2.245, 6.241, 15.139], [4.374, 10.239, 24.863], [7.765, 0.332, 17.329], [9.743, 7.78, 20.708], [9.61, 2.592, 22.862], [7.87, 7.798, 24.818], [7.876, 10.241, 24.866], [6.121, 3.84, 24.446], [6.156, 2.93, 20.784], [7.873, 1.181, 23.341], [9.848, 6.449, 19.156], [7.872, 1.431, 21.242], [4.371, 2.546, 24.813], [0.623, 0.173, 19.439], [4.376, 6.426, 23.34], [9.623, 0.062, 23.052], [1.276, 7.848, 12.362], [4.37, 4.989, 24.871], [0.855, 6.588, 21.286], [2.616, 2.586, 22.861], [0.876, 4.986, 24.876], [9.618, 7.84, 22.86], [6.125, 0.063, 23.049], [6.247, 2.329, 15.587], [7.563, 5.015, 15.287], [4.394, 6.663, 21.291], [2.783, 2.56, 20.648], [5.882, 6.794, 18.906], [4.379, 3.751, 20.848], [6.126, 9.091, 24.438], [6.119, 2.589, 22.858], [8.657, 5.584, 13.579], [7.871, 4.99, 24.875], [9.499, 2.885, 20.812], [9.6, 3.916, 13.468], [0.866, 2.544, 24.816], [9.62, 3.84, 24.45], [5.991, 7.783, 20.738], [6.125, 5.31, 23.056], [4.344, 1.212, 21.145], [7.873, 6.429, 23.346], [0.669, 4.013, 20.237], [2.622, 0.883, 19.275], [2.627, 9.088, 24.439], [0.877, 6.423, 23.343], [7.868, 0.418, 19.374], [6.124, 1.596, 19.253], [2.632, 7.835, 22.854], [7.866, 2.547, 24.819], [4.38, 7.796, 24.811], [9.624, 5.313, 23.064], [4.585, 0.158, 19.313], [4.373, 1.177, 23.338], [2.64, 7.583, 20.696], [7.858, 7.066, 21.147], [6.438, 9.611, 20.063], [2.386, 6.294, 19.128], [0.881, 7.794, 24.81], [1.142, 8.926, 20.319], [2.624, 5.308, 23.053], [9.624, 9.092, 24.444], [0.866, 1.505, 21.185], [3.667, 3.612, 16.003], [0.874, 10.235, 24.869], [6.169, 0.38, 16.064], [9.628, 0.644, 16.086], [7.861, 3.959, 20.651], [2.621, 0.06, 23.05], [0.872, 1.176, 23.343], [2.622, 3.839, 24.446], [9.261, 9.568, 19.952], [6.126, 7.838, 22.854], [9.949, 9.264, 15.117], [2.007, 8.92, 14.618], [1.025, 7.412, 15.404], [0.814, 5.411, 18.987], [7.783, 7.901, 17.169], [9.546, 1.649, 19.269], [4.56, 5.293, 14.066], [7.374, 3.566, 16.308], [4.04, 8.865, 20.027], [7.835, 0.116, 14.779], [3.118, 2.469, 17.196], [8.782, 9.272, 12.297], [2.86, 3.394, 18.732], [3.292, 4.148, 13.922], [8.6, 9.197, 14.035], [5.47, 9.348, 17.567], [10.391, 1.623, 14.566], [10.708, 10.434, 17.572], [8.881, 2.671, 16.545], [5.41, 7.022, 15.826], [0.657, 4.678, 17.491], [6.134, 7.672, 17.388], [0.919, 7.553, 17.1], [6.766, 4.076, 17.82], [5.382, 9.554, 14.799], [4.412, 1.076, 17.264], [10.063, 6.584, 14.744], [3.995, 2.686, 13.469], [1.64, 1.886, 16.633], [5.8, 7.944, 14.338]]}, "run_times": ["melt and quench of 2 cells with the learned potential PET-MAD, 64 runs (174 atoms): 3,781 to 7,024 s each on 4 vCPUs (AMD EPYC, Intel Xeon).", "r²SCAN relaxation, 128 runs (174 atoms): 132 to 1,080 s each on 16 vCPUs (AMD EPYC, Intel Xeon).", "HSE06 single point, 3 runs (174 atoms): 662 to 1,084 s each on 16 vCPUs (AMD EPYC, Intel Xeon)."]}